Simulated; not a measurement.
{"formula": "CaAu3Sb2", "space_group": "Immm", "property": "plasma frequency and Fermi velocity", "method": {"name": "r²SCAN", "program": "The DFT code and BoltzTraP2 26.3.1", "known_error": "In our tests on 28 metals, its plasma frequencies missed the measured ones by 13% in the median and were mostly too high, most of all in the magnets Fe and FeSn, at 1.7 and 2.6 times the measured."}, "notes": ["BoltzTraP2 interpolated the bands from 2349 irreducible k-points. The sums over the Fermi surface are at 300 K, without spin–orbit coupling. The plasma frequency is Drude's, unscreened. All electrons are taken to have one mean free path λ, which isn't calculated. Correlations that make electrons heavier are left out."], "values": {"plasma_frequency_eV": 3.31, "rms_fermi_velocity_1e5_m_per_s": 5.89, "resistivity_times_mean_free_path_1e-16_ohm_m2": 28.5, "lowest_plasma_frequency_eV": 2.63, "highest_plasma_frequency_eV": 3.92, "resistivity_times_mean_free_path_along_best_axis_1e-16_ohm_m2": 21.6, "resistivity_times_mean_free_path_along_worst_axis_1e-16_ohm_m2": 41.6}, "structure": {"cell": {"a": 5.051, "b": 7.429, "c": 14.718}, "sites": [["Ca", "4i", 0, 0, 0.1367], ["Au", "4g", 0, 0.3131, 0], ["Au", "8l", 0, 0.2173, 0.3095], ["Sb", "4h", 0, 0.3038, 0.5], ["Sb", "4j", 0.5, 0, 0.3182]], "relaxed_in": "r²SCAN", "starting_structure": "a calculated one from the Alexandria database"}, "ground_state": {"method": "r²SCAN", "program": "dft", "energy_above_hull_meV_per_atom": 75, "magnetic_order": "none"}, "notes_on_the_results": {"notes": ["The plasma frequency is 3.92 eV along a, 3.25 along c and 2.63 along b, with a root mean square of 3.31. On their own k-mesh, these sums have 0.28 states per eV and atom at the Fermi level.", "The resistivity times λ is 21.6 × 10⁻¹⁶ Ω m² along a, 28.7 along c and 41.6 along b, with a harmonic mean of 28.5."]}, "run_times": {"this_property": ["r²SCAN single point with band energies, 11 runs (12 atoms, 160 k-points): from 9 s (bands at 65 k-points) to 2.2 min (bands at 783 k-points) on 16 vCPUs, summing to 7.5 min.", "BoltzTraP2, band interpolation and Boltzmann transport, 5 runs (12 atoms, 5 bands): from 4 s (65 irreducible k-points) to 31 s (2,349 irreducible k-points) on 4 vCPUs (AMD EPYC), summing to 56 s.", "Together these used 2.1 vCPU-hours."]}}